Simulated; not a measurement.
{"formula": "Sr2V2O7", "space_group": "C2/m", "property": "phonon spectrum", "method": {"name": "harmonic phonons by finite displacements in r²SCAN", "program": "The DFT code for the forces and phonopy 4.13 for the interpolation, with our own scripts for the force constants and sums", "known_error": "In our tests of r²SCAN on insulators without moments, the highest optical frequency at Γ, without any longitudinal shift, was typically 1.3% from the measured one (91 crystals) and the entropy at 298 K 1.2% (62), with nine in ten within about 6 and 4%, but one soft polar mode was 30% too low."}, "notes": ["The force constants are from frozen waves at 9 distinct wavevectors, on a superlattice that is at least 14 Å across.", "The LO–TO splitting is from Born charges and ε∞ found by perturbation theory with r²SCAN.", "The optical frequencies at Γ are without the shift of the longitudinal modes.", "The sums over the modes are given whether or not the crystal survives to each temperature, and leave out anharmonicity and thermal expansion.", "An instability between the calculated wavevectors could be missed, as could a weak one to a uniform strain.", "The Debye temperature is that of a Debye spectrum with the same mean frequency, and can lie far from the usual one, which rests on the sound waves.", "Wavevectors q are in the reciprocal axes of the conventional cell. After ≡ comes the shortest equivalent one.", "The remaining notes are on the crystal's structure and ground state.", "In our tests on thirteen oxides of pentavalent V, the gap in r²SCAN was from 13% narrower than the measured one to 30% wider, and more often wider."], "caution": "Some of these results are doubtful; see the notes after them.", "structure": {"cell": {"a": 7.604, "b": 9.711, "c": 4.994, "beta": 101.29}, "sites": [["Sr", "4g", 0, 0.3012, 0], ["V", "4i", 0.2186, 0, 0.4168], ["O", "2c", 0, 0, 0.5], ["O", "4i", 0.3717, 0, 0.7096], ["O", "8j", 0.2408, 0.143, 0.2331]], "relaxed_in": "r²SCAN", "starting_structure": "a calculated one from the Alexandria database"}, "values": {"has_imaginary_modes": false, "highest_frequency_cm-1": 965, "optical_frequencies_at_gamma_cm-1": [64, 102, 106, 109, 124, 149, 150, 154, 183, 186, 228, 232, 256, 296, 304, 318, 335, 361, 363, 379, 386, 422, 485, 752, 821, 837, 850, 866, 911, 921], "highest_longitudinal_frequency_at_gamma_cm-1": 965, "frequencies_at_zone_boundary_cm-1": {"q = (1, 0, 1/2) ≡ (0, 1, 1/2)": [34, 45, 71, 79, 86, 106, 111, 112, 138, 145, 169, 188, 190, 223, 233, 254, 293, 306, 312, 328, 353, 363, 398, 409, 413, 492, 762, 842, 860, 874, 891, 907, 928], "q = (0, 0, 1/2)": [39, 73, 84, 91, 97, 116, 142, 156, 160, 166, 168, 174, 176, 212, 213, 253, 296, 303, 340, 343, 357, 362, 386, 390, 398, 487, 760, 839, 842, 848, 904, 919, 965], "q = (1/2, 1/2, 0)": [41, 52, 75, 94, 96, 119, 121, 123, 138, 151, 165, 176, 194, 226, 235, 240, 300, 313, 333, 348, 349, 359, 387, 396, 406, 476, 784, 836, 854, 881, 903, 915, 944], "q = (1, 0, 0) ≡ (0, 1, 0)": [49, 82, 88, 90, 104, 107, 125, 138, 151, 156, 178, 186, 192, 205, 236, 253, 309, 310, 318, 350, 355, 357, 377, 381, 395, 494, 773, 820, 842, 875, 912, 926, 934], "q = (1/2, 1/2, 1/2)": [49, 67, 68, 88, 98, 107, 129, 130, 149, 162, 164, 178, 180, 214, 222, 242, 302, 312, 321, 339, 356, 360, 394, 403, 414, 472, 780, 841, 842, 871, 908, 922, 928]}, "dispersion_cm-1": {"(ζ, 0, 0)": {"ζ = 0": [0, 0, 0, 64, 102, 109, 111, 124, 150, 150, 154, 183, 209, 228, 232, 256, 296, 304, 324, 335, 361, 363, 386, 404, 422, 485, 809, 821, 850, 866, 907, 911, 955], "ζ = 1/2*": [45, 64, 70, 93, 96, 116, 121, 129, 133, 142, 164, 164, 204, 224, 235, 249, 306, 311, 334, 344, 356, 356, 386, 395, 407, 479, 803, 821, 845, 894, 900, 914, 943], "ζ = 1": [49, 82, 88, 90, 104, 107, 125, 138, 151, 156, 178, 186, 192, 205, 236, 253, 309, 310, 318, 350, 355, 357, 377, 381, 395, 494, 773, 820, 842, 875, 912, 926, 934]}, "(0, ζ, 0)": {"ζ = 0": [0, 0, 0, 64, 106, 109, 118, 124, 149, 150, 154, 183, 186, 232, 256, 269, 296, 304, 318, 335, 361, 365, 379, 386, 423, 485, 752, 837, 850, 866, 911, 921, 943], "ζ = 1/2*": [33, 58, 69, 81, 107, 107, 122, 137, 141, 166, 168, 174, 175, 224, 254, 255, 301, 304, 318, 343, 357, 363, 378, 384, 409, 490, 758, 836, 850, 863, 912, 924, 940], "ζ = 1": [49, 82, 88, 90, 104, 107, 125, 138, 151, 156, 178, 186, 192, 205, 236, 253, 309, 310, 318, 350, 355, 357, 377, 381, 395, 494, 773, 820, 842, 875, 912, 926, 934]}, "(0, 0, ζ)": {"ζ = 0": [0, 0, 0, 64, 102, 106, 109, 124, 150, 154, 172, 183, 227, 228, 232, 256, 296, 304, 318, 335, 361, 363, 379, 386, 422, 485, 759, 821, 850, 866, 911, 917, 964], "ζ = 1/4*": [39, 55, 68, 76, 91, 103, 121, 140, 151, 162, 164, 181, 210, 213, 232, 253, 297, 311, 317, 338, 362, 364, 381, 385, 413, 487, 760, 827, 849, 858, 907, 917, 964], "ζ = 1/2": [39, 73, 84, 91, 97, 116, 142, 156, 160, 166, 168, 174, 176, 212, 213, 253, 296, 303, 340, 343, 357, 362, 386, 390, 398, 487, 760, 839, 842, 848, 904, 919, 965]}}, "density_of_states": {"bin_width_cm-1": 50, "percent_of_modes": [3, 12, 12, 12, 8, 2, 11, 12, 3, 3, 0, 0, 0, 0, 0, 3, 5, 4, 8, 0]}, "mean_frequency_cm-1": 364, "mean_frequency_by_element_cm-1": {"Sr": 132, "V": 418, "O": 415}, "debye_temperature_of_the_mean_frequency_K": 698, "widest_gap_cm-1": 258, "branch_groups": [{"branches": 16, "range_cm-1": [0, 269], "kinetic_energy_percent": {"O": 47, "Sr": 37, "V": 16}}, {"branches": 6, "range_cm-1": [292, 370], "kinetic_energy_percent": {"O": 86, "V": 12}}, {"branches": 3, "range_cm-1": [377, 423], "kinetic_energy_percent": {"O": 88, "V": 10}}, {"branches": 1, "range_cm-1": [471, 494], "kinetic_energy_percent": {"V": 62, "O": 37}}, {"branches": 7, "range_cm-1": [752, 965], "kinetic_energy_percent": {"O": 76, "V": 24}}], "zero_point_energy_meV_per_atom": 67.7, "vibrational_free_energy_meV_per_atom": {"50 K": 67, "100 K": 65, "200 K": 52, "298 K": 32, "600 K": -65, "1000 K": -248}, "vibrational_entropy_J_per_K_mol_atoms": {"50 K": 2.4, "100 K": 7.3, "200 K": 16.1, "298 K": 23.1, "600 K": 37.8, "1000 K": 49.8}, "isochoric_heat_capacity_J_per_K_mol_atoms": {"50 K": 4.5, "100 K": 9.8, "200 K": 15.8, "298 K": 18.9, "600 K": 22.8, "1000 K": 24.1}, "isochoric_specific_heat_at_298_K_J_per_g_K": 0.533, "mean_on_site_force_constant_N_per_m": {"Sr": 114, "V": 801, "O": 239}, "rms_displacement_along_one_axis_at_298_K_Å": null, "rms_displacement_along_one_axis_at_0_K_Å": null, "rms_displacement_by_axis_at_298_K_Å": null}, "ground_state": {"method": "r²SCAN", "program": "dft", "energy_above_hull_meV_per_atom": 26, "magnetic_order": "none"}, "notes_on_the_results": {"notes": ["No mode is imaginary at the wavevectors that were calculated. Between them the interpolation dips to 9i cm⁻¹ in a few modes, which is probably its own error.", "The zone's boundary is listed only where a wave doubles the cell. The softest mode there has 64% of its kinetic energy on Sr and 35% on O.", "The displacements are unsettled and may be far off, and the sums at 50 to 200 K are less sure than the rest, since they rest on the longest waves, which the interpolation makes too soft.", "The dispersion's lines are in the reciprocal axes of the conventional cell, and run from Γ up to the wave that doubles the primitive cell. A point with * is interpolated, which is least sure for the lowest branches, and can make a real mode imaginary. At ζ = 0 the longitudinal modes have their shift for that direction. Here the interpolation may well make the lowest modes too soft.", "The remaining notes are on the crystal's structure and ground state.", "The crystal lies 26 meV per atom above another structure of this formula, in space group P4_1."]}, "run_times": {"this_property": ["r²SCAN single point, 90 runs: from 9 s (11 atoms, 64 k-points) to 61 s (22 atoms, 32 k-points) on 4 vCPUs (AMD EPYC), summing to 47 min.", "r²SCAN single point, 37 runs (44 atoms, 16 k-points): 15 to 41 s each on 16 vCPUs (AMD EPYC), summing to 15 min.", "r²SCAN DFPT permittivity and Born charges with their ground state (11 atoms, 48 k-points, further k-points of its own for the field's response): 10 s on 16 vCPUs (AMD EPYC).", "phonopy, phonon spectrum and thermal properties from given force constants (11 atoms): 8 s on 4 vCPUs (Intel Xeon).", "phonopy, phonon density of states from given force constants (11 atoms): 4 s on 4 vCPUs (Intel Xeon).", "phonopy, phonon dispersion from given force constants (11 atoms): 2 s on 4 vCPUs (Intel Xeon).", "Together these used 7.3 vCPU-hours."]}}